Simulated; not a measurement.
{"series": "A free film of a compound in the phase polar orthorhombic (Pca2₁) with (110) faces, 16 layers of cations thick, at its crystal's own lattice, bare", "what_changes": "the compound", "about": "These values are gathered from the members' own records, and the series may have further members that aren't given here. A pair of members is compared in the methods that have both. The methods disagree on it if two put it in opposite orders, each by more than any stated margin, and it's otherwise too close to tell if one is within that margin. Signs are counted likewise. A percentage is null where the mean size is within the margin. Agreement between methods doesn't show that they're right.", "quantities": [{"quantity": "the mean surface energy of its two faces, in J/m²", "methods_and_checks": ["Single points, in VASP unless another code is named, on r²SCAN+rVV10 structures that the learned potential PET-MAD searched, at 0 K with static nuclei. One-shot HSE06 is HSE06's energy and levels on r²SCAN+rVV10's orbitals, without self-consistency. r²SCAN+rVV10's bare surface energies, as means over Wulff shapes, against 17 measured on oxides, nearly all by calorimetry on powders: 28% off on average (our mark is 25%), and 7 are too large in size; the changes between them are 79% off (mark 50%), and 37 of 49 go the right way. This missed our marks. The measurements disagree too: monoclinic ZrO2 has 3.45 J/m² by its heat of solution (Radha et al., 2009), and 1.93 by that of adsorbing water (Drazin and Castro, 2015). r²SCAN+rVV10's shifts of the outer atoms, against 18 from diffraction on TiO2, Al2O3, MgO and ZnO: 64% off on average (our mark is 40%), and 12 are too large in size; 16 of 18 have the right sign. This missed our marks. A search with twice the effort, from another seed, found a lower form, by over 0.02 J/m², in 0 of 40 bare films that keep their phase. The largest gain was 0.00 J/m², or 0% of their mean surface energy. The records give the forms so found, but a film with no such start may have missed as much."], "members": [{"member": "HfO2", "r²SCAN+rVV10": 2.077, "r²SCAN": 1.826, "PBEsol": 1.684, "LDA": 1.87, "one-shot HSE06": 1.674}, {"member": "ZrO2", "r²SCAN+rVV10": 1.887, "r²SCAN": 1.655, "PBEsol": 1.527, "LDA": 1.72, "one-shot HSE06": 1.533}, {"member": "Hf0.5Zr0.5O2", "r²SCAN+rVV10": 1.965, "r²SCAN": 1.722, "PBEsol": 1.594, "LDA": 1.792, "one-shot HSE06": 1.594}], "agreement": {"margin": 0.02, "all methods": {"on_each_member's_sign": {"agree": 3, "disagree": 0}, "on_each_pair's_order": {"agree": 3, "disagree": 0}}, "r²SCAN against r²SCAN+rVV10": {"on_each_member's_sign": {"agree": 3, "disagree": 0}, "on_each_pair's_order": {"agree": 3, "disagree": 0}, "mean_difference": -0.242, "mean_absolute_difference_as_percent_of_the_mean_size": 12.2, "mean_absolute_difference_in_changes_between_members_as_percent_of_their_mean_size": 10.0}, "PBEsol against r²SCAN+rVV10": {"on_each_member's_sign": {"agree": 3, "disagree": 0}, "on_each_pair's_order": {"agree": 3, "disagree": 0}, "mean_difference": -0.375, "mean_absolute_difference_as_percent_of_the_mean_size": 19.0, "mean_absolute_difference_in_changes_between_members_as_percent_of_their_mean_size": 17.4}, "LDA against r²SCAN+rVV10": {"on_each_member's_sign": {"agree": 3, "disagree": 0}, "on_each_pair's_order": {"agree": 3, "disagree": 0}, "mean_difference": -0.182, "mean_absolute_difference_as_percent_of_the_mean_size": 9.2, "mean_absolute_difference_in_changes_between_members_as_percent_of_their_mean_size": 21.1}, "one-shot HSE06 against r²SCAN+rVV10": {"on_each_member's_sign": {"agree": 3, "disagree": 0}, "on_each_pair's_order": {"agree": 3, "disagree": 0}, "mean_difference": -0.376, "mean_absolute_difference_as_percent_of_the_mean_size": 19.0, "mean_absolute_difference_in_changes_between_members_as_percent_of_their_mean_size": 25.8}}}, {"quantity": "the film's energy over the compound's usual crystal, in meV per cation", "methods_and_checks": ["Single points, in VASP unless another code is named, on r²SCAN+rVV10 structures that the learned potential PET-MAD searched, at 0 K with static nuclei. One-shot HSE06 is HSE06's energy and levels on r²SCAN+rVV10's orbitals, without self-consistency. r²SCAN+rVV10's bare surface energies, as means over Wulff shapes, against 17 measured on oxides, nearly all by calorimetry on powders: 28% off on average (our mark is 25%), and 7 are too large in size; the changes between them are 79% off (mark 50%), and 37 of 49 go the right way. This missed our marks. The measurements disagree too: monoclinic ZrO2 has 3.45 J/m² by its heat of solution (Radha et al., 2009), and 1.93 by that of adsorbing water (Drazin and Castro, 2015). r²SCAN+rVV10's shifts of the outer atoms, against 18 from diffraction on TiO2, Al2O3, MgO and ZnO: 64% off on average (our mark is 40%), and 12 are too large in size; 16 of 18 have the right sign. This missed our marks. A search with twice the effort, from another seed, found a lower form, by over 0.02 J/m², in 0 of 40 bare films that keep their phase. The largest gain was 0.00 J/m², or 0% of their mean surface energy. The records give the forms so found, but a film with no such start may have missed as much."], "members": [{"member": "HfO2", "r²SCAN+rVV10": 340.3, "r²SCAN": 321.5, "PBEsol": 299.6, "LDA": 314.7, "one-shot HSE06": 310.2}, {"member": "ZrO2", "r²SCAN+rVV10": 308.4, "r²SCAN": 290.0, "PBEsol": 273.7, "LDA": 289.5, "one-shot HSE06": 284.7}, {"member": "Hf0.5Zr0.5O2", "r²SCAN+rVV10": 321.6, "r²SCAN": 302.6, "PBEsol": 284.7, "LDA": 301.2, "one-shot HSE06": 295.7}], "agreement": {"margin": 3.0, "all methods": {"on_each_member's_sign": {"agree": 3, "disagree": 0}, "on_each_pair's_order": {"agree": 3, "disagree": 0}}, "r²SCAN against r²SCAN+rVV10": {"on_each_member's_sign": {"agree": 3, "disagree": 0}, "on_each_pair's_order": {"agree": 3, "disagree": 0}, "mean_difference": -18.7, "mean_absolute_difference_as_percent_of_the_mean_size": 5.8, "mean_absolute_difference_in_changes_between_members_as_percent_of_their_mean_size": 1.9}, "PBEsol against r²SCAN+rVV10": {"on_each_member's_sign": {"agree": 3, "disagree": 0}, "on_each_pair's_order": {"agree": 3, "disagree": 0}, "mean_difference": -37.4, "mean_absolute_difference_as_percent_of_the_mean_size": 11.6, "mean_absolute_difference_in_changes_between_members_as_percent_of_their_mean_size": 18.8}, "LDA against r²SCAN+rVV10": {"on_each_member's_sign": {"agree": 3, "disagree": 0}, "on_each_pair's_order": {"agree": 3, "disagree": 0}, "mean_difference": -21.6, "mean_absolute_difference_as_percent_of_the_mean_size": 6.7, "mean_absolute_difference_in_changes_between_members_as_percent_of_their_mean_size": 21.0}, "one-shot HSE06 against r²SCAN+rVV10": {"on_each_member's_sign": {"agree": 3, "disagree": 0}, "on_each_pair's_order": {"agree": 3, "disagree": 0}, "mean_difference": -26.6, "mean_absolute_difference_as_percent_of_the_mean_size": 8.2, "mean_absolute_difference_in_changes_between_members_as_percent_of_their_mean_size": 20.1}}}, {"quantity": "the film's gap, in eV", "methods_and_checks": ["Single points, in VASP unless another code is named, on r²SCAN+rVV10 structures that the learned potential PET-MAD searched, at 0 K with static nuclei. One-shot HSE06 is HSE06's energy and levels on r²SCAN+rVV10's orbitals, without self-consistency. The crystals' ionisation energies in HSE06, one-shot or self-consistent, against 9 from photoemission on oxides and GaN: 7% off on average (our mark is 10%), and 3 are too large in size; the changes between them are 71% off (mark 50%), and 24 of 27 go the right way. This missed our marks. A search with twice the effort, from another seed, found a lower form, by over 0.02 J/m², in 0 of 40 bare films that keep their phase. The largest gain was 0.00 J/m², or 0% of their mean surface energy. The records give the forms so found, but a film with no such start may have missed as much. One-shot gaps are wider than self-consistent ones by 10% in TiO2, 32% in CeO2, and within 5% of them in our other compounds that had both."], "members": [{"member": "HfO2", "r²SCAN+rVV10": 4.25, "one-shot HSE06": 5.22}, {"member": "ZrO2", "r²SCAN+rVV10": 3.97, "one-shot HSE06": 5.16}, {"member": "Hf0.5Zr0.5O2", "r²SCAN+rVV10": 4.0, "one-shot HSE06": 5.2}], "agreement": {"margin": 0.05, "one-shot HSE06 against r²SCAN+rVV10": {"on_each_member's_sign": {"agree": 3, "disagree": 0}, "on_each_pair's_order": {"agree": 1, "disagree": 0, "too_close_to_tell": 2}, "mean_difference": 1.12, "mean_absolute_difference_as_percent_of_the_mean_size": 27.5, "mean_absolute_difference_in_changes_between_members_as_percent_of_their_mean_size": 82.1}}}, {"quantity": "the crystal's ionisation energy through the film's faces, as their mean, in eV", "methods_and_checks": ["Single points, in VASP unless another code is named, on r²SCAN+rVV10 structures that the learned potential PET-MAD searched, at 0 K with static nuclei. One-shot HSE06 is HSE06's energy and levels on r²SCAN+rVV10's orbitals, without self-consistency. The crystals' ionisation energies in HSE06, one-shot or self-consistent, against 9 from photoemission on oxides and GaN: 7% off on average (our mark is 10%), and 3 are too large in size; the changes between them are 71% off (mark 50%), and 24 of 27 go the right way. This missed our marks. A search with twice the effort, from another seed, found a lower form, by over 0.02 J/m², in 0 of 40 bare films that keep their phase. The largest gain was 0.00 J/m², or 0% of their mean surface energy. The records give the forms so found, but a film with no such start may have missed as much. One-shot gaps are wider than self-consistent ones by 10% in TiO2, 32% in CeO2, and within 5% of them in our other compounds that had both."], "members": [{"member": "HfO2", "r²SCAN+rVV10": 6.23, "one-shot HSE06": 6.99}, {"member": "ZrO2", "r²SCAN+rVV10": 6.1, "one-shot HSE06": 6.85}, {"member": "Hf0.5Zr0.5O2", "r²SCAN+rVV10": 6.16, "one-shot HSE06": 6.91}], "agreement": {"margin": 0.05, "one-shot HSE06 against r²SCAN+rVV10": {"on_each_member's_sign": {"agree": 3, "disagree": 0}, "on_each_pair's_order": {"agree": 3, "disagree": 0}, "mean_difference": 0.753, "mean_absolute_difference_as_percent_of_the_mean_size": 12.2, "mean_absolute_difference_in_changes_between_members_as_percent_of_their_mean_size": 7.7}}}, {"quantity": "the mean surface stress, in N/m", "methods_and_checks": ["Single points, in VASP unless another code is named, on r²SCAN+rVV10 structures that the learned potential PET-MAD searched, at 0 K with static nuclei. One-shot HSE06 is HSE06's energy and levels on r²SCAN+rVV10's orbitals, without self-consistency. It hasn't been checked against measurements. A search with twice the effort, from another seed, found a lower form, by over 0.02 J/m², in 0 of 40 bare films that keep their phase. The largest gain was 0.00 J/m², or 0% of their mean surface energy. The records give the forms so found, but a film with no such start may have missed as much."], "members": [{"member": "HfO2", "r²SCAN+rVV10": -1.07}, {"member": "ZrO2", "r²SCAN+rVV10": -0.79}, {"member": "Hf0.5Zr0.5O2", "r²SCAN+rVV10": -0.73}]}, {"quantity": "the polar shift in the film's middle, as a percentage of the crystal's", "methods_and_checks": ["Single points, in VASP unless another code is named, on r²SCAN+rVV10 structures that the learned potential PET-MAD searched, at 0 K with static nuclei. One-shot HSE06 is HSE06's energy and levels on r²SCAN+rVV10's orbitals, without self-consistency. It hasn't been checked against measurements. A search with twice the effort, from another seed, found a lower form, by over 0.02 J/m², in 0 of 40 bare films that keep their phase. The largest gain was 0.00 J/m², or 0% of their mean surface energy. The records give the forms so found, but a film with no such start may have missed as much."], "members": [{"member": "HfO2", "r²SCAN+rVV10": 100.0}, {"member": "ZrO2", "r²SCAN+rVV10": 100.0}, {"member": "Hf0.5Zr0.5O2", "r²SCAN+rVV10": 100.0}]}]}